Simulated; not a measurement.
{"step": "AlH2Cl* → AlH2* + Cl*", "face": "η₂-CuAl(001)", "about": "Part of a network of reactions for the thermal atomic layer deposition of CuAl on itself. The slab was cut from the crystal at rev-vdW-DF2's lattice (a = 12.064, b = 4.085, c = 6.914 Å), and is 11.3 Å thick, with its lowest 70% of atoms held and Al and Cu outermost. That cell is monoclinic, with β = 124.9°. In rev-vdW-DF2 it had the lowest surface energy of 43 endings of 6 low-index faces that aren't polar, each in its smallest cell, at chemical potentials midway between those of the film's equilibria with its two neighbouring solids. In rev-vdW-DF2's tests of this slab with Cl, CO and an adatom, a finer k-mesh than the energies' moved an energy of adsorption by up to 0.02 eV (1.6%), a wider cell (where the site was the same) by 0.01 eV (1.1%), and more held layers by 0.05 eV (3.6%), where the percentages are of those energies' mean size. The film is taken to be this form of the crystal, though it may grow in another, or be amorphous.", "method": "Plane-wave PAW DFT in our DFT code. rev-vdW-DF2 made the structures and vibrations, from starts that learned potentials proposed, and r²SCAN+rVV10, optB88-vdW and RPBE are single points on those structures. optB88-vdW is close kin to rev-vdW-DF2, so their agreement shows little, and RPBE has no dispersion, so it binds large fragments too weakly. A star marks what is adsorbed. Each fragment is alone in its cell on a clean face, where a film that grows is crowded and rough. Energies are electronic, with no zero-point energy unless they say so. The slab is Al60Cu55, with its lowest 80 atoms held, in a cell of 1.23 nm² by 27.5 Å, with a dipole correction. Its k-mesh is 2×2 shifted for structures and 3×3 shifted for energies, which are extrapolated from a Gaussian smearing of 0.2 eV. Each energy had a search for lower electronic states. rev-vdW-DF2's also tested for a magnet, and the other methods have spin only where it found one. Wavenumbers are with the slab held still, so by the reduced mass the stretch of a bond to one of its atoms is too low, by up to about half where that atom is much the lighter. Reactants and products are each at their lowest found, and apart, from runs that aren't among those timed here. Free molecules and solids were relaxed in rev-vdW-DF2 too, in cells and meshes of their own, and each method has one cutoff for them and the slab. Atoms count as bonded within 1.22 times the sum of their covalent radii plus 0.1 Å, and hollows of different stacking aren't told apart.", "search": "The learned potential PET-MAD began 18 scans and 40 guesses with the bonds half made, and refined the lowest, which it also tried at 24 other places. Another learned potential climbed from 32 copies of the lowest tops. DFT tried 3 of the lowest paths, and a lower one may exist. Moves between sites and conformers are taken to be faster than the step. One calculator jumped between all these structures, which is the likely cause of any warning on its trajectory's energy.", "known_errors": ["Against 15 barriers of small molecules on Ru, Rh, Ir and NiAl, derived from measurements (three are those of functionals that match molecular beams, one of them RPBE), the mean absolute error was 0.41 eV (46% of the mean size) in rev-vdW-DF2, 0.50 (55%) in r²SCAN+rVV10, 0.35 (39%) in optB88-vdW and 0.16 (18%) in RPBE. On average rev-vdW-DF2 put the 7 from the gas 0.56 eV (77%) too low, the 5 splittings on the surface 0.29 eV (31%) too low and the 3 recombinations 0.28 eV (22%) too high. In rev-vdW-DF2, 29 differences between them of over 0.2 eV (0.87 on average) were 58% off, and 86% had the right sign. So rev-vdW-DF2 missed our pass mark (0.2 eV and 25%, with differences under 50% off and 85% right in sign). RPBE met it. Trends between faces are barely tested. No measured case had a halogen, a precursor or a large ligand, or was on Mo or a silicide.", "In all 26 whole reactions that were checked against tabulated enthalpies (of metal halides, carbonyls and RuO₄), all four methods put the way from the gaseous precursor to the film too far uphill, by a mean 1.6 to 1.9 eV a molecule (47% to 57% of the mean size). Their spread doesn't show this error, and how it's shared among the steps is unknown.", "A random 162 steps were searched again on PET-MAD alone, about three times as hard and from another seed. In rev-vdW-DF2 its top was over 0.1 eV lower (about 14% of a typical barrier) in 24, and that much higher in 11. Only 10 of the lower ones were converged saddles that lead to the products, and those were at most 0.5 eV lower.", "As a test of the program alone, VASP made r²SCAN+rVV10 single points on the same structures for 1099 steps of smaller fragments without spin. Its barriers differed from our DFT code's by a mean 0.004 eV (0.6% of their mean size), and by at most 0.03."], "outcome": "The top is a saddle that was converged on DFT's forces, with a negative curvature along its mode. DFT relaxations from its two sides gave the structures before and after it. Those could stop at 0.05 eV/Å, so either may be a shelf and no true minimum.", "top_above_the_reactants_eV": {"rev-vdW-DF2": 0.25, "r²SCAN+rVV10": 0.46, "optB88-vdW": 0.24, "RPBE": 0.5, "range": "0.26 eV, 72% of their mean size (0.22 eV without RPBE)"}, "top_above_the_free_molecule_eV": {"rev-vdW-DF2": -1.85, "r²SCAN+rVV10": -1.89, "optB88-vdW": -1.88, "RPBE": -1.13, "range": "0.76 eV, 45% of their mean size (0.04 eV without RPBE)", "signs": "agree"}, "reaction_energy_eV": {"rev-vdW-DF2": 0.02, "r²SCAN+rVV10": 0.09, "optB88-vdW": 0.0, "RPBE": 0.14, "range": "0.14 eV, of values near zero (0.09 eV without RPBE)", "signs": "too near zero to tell"}, "rates": {"about": "By transition-state theory, at kT/h over the highest in free energy of the top and the two sides, with no tunnelling, diffusion or count of equivalent paths. Where two fragments meet, a constant is per site, and is to be multiplied by both coverages. The adsorbate's atoms vibrate harmonically on a rigid slab, with imaginary modes and those under 50 cm⁻¹ raised to that, which understates the entropy of what is loosely bound.", "°C": [200, 300, 400], "forward": {"rev-vdW-DF2_zero_point_change_to_the_top_eV": -0.03, "rev-vdW-DF2_prefactor_over_the_top_at_300_°C_per_s": "1.1e+12", "log10_rate_constant_per_s": {"rev-vdW-DF2": [9.7, 10.1, 10.4], "r²SCAN+rVV10": [7.5, 8.3, 8.8], "optB88-vdW": [9.8, 10.2, 10.5], "RPBE": [7.0, 7.9, 8.6], "range": [2.8, 2.3, 1.9], "range_without_RPBE": [2.3, 1.9, 1.7]}}, "backward": {"rev-vdW-DF2_zero_point_change_to_the_top_eV": 0.0, "rev-vdW-DF2_prefactor_over_the_top_at_300_°C_per_s": "1.2e+12", "log10_rate_constant_per_s": {"rev-vdW-DF2": [9.6, 10.0, 10.3], "r²SCAN+rVV10": [8.2, 8.8, 9.3], "optB88-vdW": [9.5, 10.0, 10.3], "RPBE": [8.3, 8.9, 9.4], "range": [1.4, 1.2, 1.0], "range_without_RPBE": [1.4, 1.2, 1.0]}}, "from_the_gas": {"about": "Of an ideal gas that is trapped at every collision, and then either leaves or takes this step, on 15 sites a nm².", "collisions_per_site_and_s_at_10_Pa": [10000.0, 9100.0, 8400.0], "log10_chance_per_collision": {"rev-vdW-DF2": [0.0, 0.0, 0.0], "r²SCAN+rVV10": [0.0, 0.0, 0.0], "optB88-vdW": [0.0, 0.0, 0.0], "RPBE": [0.0, 0.0, 0.0], "range": [0.0, 0.0, 0.0], "range_without_RPBE": [0.0, 0.0, 0.0]}}}, "in_rev-vdW-DF2": {"apart": {"AlH2Cl*": "Al to 3 Al and 1 Cu; H to 1 Al (×2)", "AlH2*": "Al to 3 Al and 2 Cu; H to 1 Al (×2)", "Cl*": "Cl to 1 Al"}, "along_the_path": {"before": {"eV_against_the_top_on_the_structures_mesh": -0.12, "parting_Al1–Cl2_Å": 2.19, "bonded": "Al to 3 Al and 2 Cu; Cl to 1 Al; H to 1 Al (×2)"}, "top": {"eV_against_the_top_on_the_structures_mesh": 0.0, "parting_Al1–Cl2_Å": 3.11, "bonded": "Al to 3 Al and 2 Cu; Cl to 1 Al; H to 1 Al (×2)"}, "after": {"eV_against_the_top_on_the_structures_mesh": -0.19, "parting_Al1–Cl2_Å": 4.47, "bonded": "Al to 3 Al and 2 Cu; Cl to 1 Al; H to 1 Al (×2)"}}, "at_the_top": {"bonds_to_the_slab_Å": {"Al1–Cu(s)": [2.46, 2.96], "Al1–Al(s)": [2.67, 2.88, 3.05], "Cl2–Al(s)": [2.29], "H3–Al(s)": [1.73], "H4–Al(s)": [1.78]}, "own_bonds_Å": {"Al1–H3": 1.78, "Al1–H4": 1.74}, "bader_charge_e": -1.25, "bader_charges_e": {"Al1": 1.23, "Cl2": -0.84, "H3": -0.84, "H4": -0.8}, "work_function_eV": {"clean": 4.09, "with_it": 4.4}, "d_band_centre_of_the_bonded_atoms_when_clean_eV": -3.68, "largest_move_of_a_slab_atom_Å": 0.4, "wavenumbers_cm-1": "23i 89 122 200 221 237 548 658 986 1177 1259 1325", "structure_Å": "Al1 0.00 0.00 1.73; Cl2 2.24 -2.12 2.07; H3 -1.62 0.71 1.58; H4 -0.74 -1.57 1.72; Cu(s) -0.01 -0.40 -1.21; Al(s) 2.21 -0.92 0.12; Al(s) -1.50 1.35 -0.02; Cu(s) 1.13 1.42 0.07; Al(s) -1.16 -2.35 0.18"}}, "notes": ["No barrier was sought between the gas and its adsorbed state."], "run_times": ["a search for a fragment's poses with the learned potential PET-MAD (119 atoms): 382 s on 16 vCPUs (Intel Xeon).", "a search for a step's saddles with the learned potential PET-MAD (119 atoms): 817 s on 16 vCPUs (Intel Xeon).", "rev-vdW-DF2 search for a saddle and its ends in our DFT code, with the learned potential PET-MAD choosing the steps, 2 runs (119 atoms): 614 to 1,528 s each on 16 vCPUs (Intel Xeon).", "rev-vdW-DF2 relaxation of a slab in our DFT code (115 atoms): 109 s on 16 vCPUs (Intel Xeon).", "rev-vdW-DF2 single point on a slab in our DFT code, with a search for lower electronic states, 3 runs (115 to 119 atoms): 61 to 961 s each on 16 vCPUs (Intel Xeon).", "r²SCAN+rVV10 single point on a slab in our DFT code, with a search for lower electronic states, 2 runs (115 to 119 atoms): 171 to 267 s each on 16 vCPUs (AMD EPYC, Intel Xeon).", "optB88-vdW single point on a slab in our DFT code, with a search for lower electronic states, 2 runs (115 to 119 atoms): 96 to 266 s each on 16 vCPUs (Intel Xeon).", "RPBE single point on a slab in our DFT code, with a search for lower electronic states, 2 runs (115 to 119 atoms): 43 to 93 s each on 16 vCPUs (AMD EPYC, Intel Xeon).", "searches for saddles and their ends with a learned potential, and not DFT (119 atoms): 13 s on one shared H100.", "rev-vdW-DF2 force constants of an adsorbate by finite differences in our DFT code (119 atoms): 715 s on 16 vCPUs (AMD EPYC)."]}